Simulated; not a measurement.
{"formula": "Cs5RbCl6", "space_group": "C2/m", "property": "relaxed structure and formation energy", "method": {"name": "r²SCAN+rVV10", "program": "dft"}, "notes": ["A learned potential took the relaxation's first steps, and DFT finished it. No distortion of lower symmetry was looked for, except any that an order of spins or orbitals brings, so the crystal may be unstable against one.", "The hull is built from a list of measured and predicted phases of these elements, in the same method. Most of those were relaxed by a learned potential and then loosely by DFT, which in a few left the potential's cell as it was.", "A label such as Cs1 counts that element's sites, in the structure's order.", "The formation energy is relative to bcc Cs, bcc Rb and Cl₂ molecules.", "Our list of phases has no other structure of this formula, so none was compared.", "The gap of a halide in r²SCAN+rVV10 is typically 25 to 35% too narrow, by our tests."], "structure": {"cell": {"a": 8.41, "b": 14.554, "c": 8.4, "beta": 109.49}, "sites": [["Cs", "2a", 0, 0, 0], ["Cs", "4g", 0, 0.3304, 0], ["Cs", "4h", 0, 0.1658, 0.5], ["Rb", "2d", 0, 0.5, 0.5], ["Cl", "4i", 0.2598, 0, 0.7464], ["Cl", "8j", 0.2423, 0.3385, 0.7432]], "relaxed_in": "r²SCAN+rVV10", "before_relaxation": {"source": "a calculated one from the Alexandria database", "space_group": "C2/m", "cell": {"a": 8.588, "b": 14.869, "c": 8.587, "beta": 109.5}, "sites": [["Cs", "2a", 0, 0, 0], ["Cs", "4g", 0, 0.3328, 0], ["Cs", "4h", 0, 0.1664, 0.5], ["Rb", "2d", 0, 0.5, 0.5], ["Cl", "4i", 0.2571, 0, 0.7441], ["Cl", "8j", 0.2443, 0.3375, 0.7455]]}}, "values": {"formation_energy_eV_per_atom": -2.295, "energy_above_hull_meV_per_atom": 36, "cohesive_energy_eV_per_atom": 3.34, "band_gap_eV": 5.43, "gap_is_direct": false, "least_direct_gap_eV": 5.44, "density_g_per_cm3": 3.3, "volume_Å3_per_atom": 40.38, "magnetic_order": "none", "dimensions_of_bonding": 3, "is_polar": false, "nearest_neighbours_Å": {"Rb–Cl": 3.33, "Cs–Cl": 3.43}, "neighbours": {"Cs1": "6 Cl (4 at 3.43 and 2 at 3.52 Å) [CsCl₆ octahedron, angles 87 to 93°]", "Cs2": "6 Cl (2 at 3.43, 2 at 3.44 and 2 at 3.50 Å) [CsCl₆ octahedron]", "Cs3": "6 Cl at 3.44 Å [CsCl₆ octahedron]", "Rb": "6 Cl (4 at 3.33 and 2 at 3.34 Å) [RbCl₆ octahedron]", "Cl1": "1 Rb at 3.34 Å and 5 Cs (4 at 3.44 and 1 at 3.52 Å)", "Cl2": "1 Rb at 3.33 Å and 5 Cs (2 at 3.43, 2 at 3.44 and 1 at 3.50 Å)"}, "lowest_mixture_of_other_formulas": [{"formula": "CsCl", "space_group": "Pm-3m", "share_of_atoms": 0.833, "formation_energy_eV_per_atom": -2.341, "structure_is_from": "the Materials Project"}, {"formula": "RbCl", "space_group": "Pm-3m", "share_of_atoms": 0.167, "formation_energy_eV_per_atom": -2.282, "structure_is_from": "the Materials Project"}], "energy_above_that_mixture_meV_per_atom": 36}, "notes_on_the_results": {"notes": ["The RbCl in the mixture lies 5 meV per atom below its usual form, which is in space group Fm-3m (COD 9009736).", "The relaxed crystal is itself among the listed phases, one from Alexandria.", "No moments survive from a start with parallel spins.", "The band gap is indirect, from the zone-boundary point k = (0, 1, 0) to Γ. The least direct gap lies at Γ. Here k is in the reciprocal axes of the conventional cell."], "on_the_method": {"known_error": "On compounds with a large volume per atom in our tests, it missed measured formation enthalpies by 0.06 eV per atom and volumes by 1.7% on average. Its competing phases and elements may have used any of our builds. Put on one zero, their energies agreed within 0.13 meV per atom in nine of ten, but about one magnetic run in fifty ended in another state."}}, "run_times": {"relaxation_and_ground_state": ["The learned potential PET-MAD, first guess at the structure, which DFT may not use (12 atoms): 11 s on 4 vCPUs (Intel Xeon).", "r²SCAN+rVV10 single point (12 atoms, 3×3×3 k-mesh, spin-polarised): 28 s on 4 vCPUs (Intel Xeon).", "r²SCAN+rVV10 relaxation, 2 runs (12 atoms): 7 s (100 k-points, 2 steps) and 9 s (3×3×3 k-mesh, 5 steps) on 16 vCPUs (AMD EPYC).", "r²SCAN+rVV10 single point with band energies, 2 runs (12 atoms, 3×3×3 k-mesh): 6 s (bands at 48 k-points) and 8 s (bands at 75 k-points) on 16 vCPUs (AMD EPYC).", "Together these used 11 vCPU-minutes."]}}